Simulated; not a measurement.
{"formula": "Cs5(AsO4)F2", "space_group": "Amm2", "property": "relaxed structure and formation energy", "method": {"name": "r²SCAN+rVV10", "program": "dft"}, "notes": ["A learned potential took the relaxation's first steps, and DFT finished it. No distortion of lower symmetry was looked for, except any that an order of spins or orbitals brings, so the crystal may be unstable against one.", "The hull is built from a list of measured and predicted phases of these elements, in the same method. Most of those were relaxed by a learned potential and then loosely by DFT, which in a few left the potential's cell as it was.", "A label such as Cs1 counts that element's sites, in the structure's order.", "The formation energy is relative to bcc Cs, grey As, O₂ molecules and F₂ molecules.", "Our list of phases has no other structure of this formula, so none was compared.", "The gap in r²SCAN+rVV10 is typically 20 to 30% too narrow, by our tests."], "structure": {"cell": {"a": 8.326, "b": 10.36, "c": 6.841}, "sites": [["Cs", "2a", 0, 0, 0], ["Cs", "8f", 0.2679, 0.1806, 0.4929], ["As", "2b", 0.5, 0, 0.9912], ["O", "4c", 0.3333, 0, 0.1355], ["O", "4e", 0.5, 0.1325, 0.8436], ["F", "4d", 0, 0.2353, 0.7474]], "relaxed_in": "r²SCAN+rVV10", "before_relaxation": {"source": "a calculated one from the Alexandria database", "space_group": "Amm2", "cell": {"a": 8.418, "b": 10.779, "c": 7.044}, "sites": [["Cs", "2a", 0, 0, 0], ["Cs", "8f", 0.2677, 0.1823, 0.4888], ["As", "2b", 0.5, 0, 0.9929], ["O", "4c", 0.3326, 0, 0.1386], ["O", "4e", 0.5, 0.131, 0.8492], ["F", "4d", 0, 0.2234, 0.7493]]}}, "values": {"formation_energy_eV_per_atom": -2.206, "energy_above_hull_meV_per_atom": 49, "cohesive_energy_eV_per_atom": 3.88, "band_gap_eV": 3.85, "gap_is_direct": true, "least_direct_gap_eV": 3.85, "density_g_per_cm3": 4.74, "volume_Å3_per_atom": 24.59, "magnetic_order": "none", "dimensions_of_bonding": 3, "is_polar": true, "nearest_neighbours_Å": {"As–O": 1.7, "Cs–F": 2.89, "Cs–O": 2.92}, "neighbours": {"Cs1": "2 O at 2.93 Å and 4 F (2 at 2.99 and 2 at 3.22 Å)", "Cs2": "2 F at 2.89 and 2.92 Å and 4 O at 2.92 to 3.49 Å", "As": "4 O at 1.70 Å [AsO₄ tetrahedron]", "O1": "1 As at 1.70 Å and 5 Cs (1 at 2.93, 2 at 3.13 and 2 at 3.49 Å)", "O2": "1 As at 1.70 Å and 4 Cs (2 at 2.92 and 2 at 3.12 Å)", "F": "6 Cs at 2.89 to 3.22 Å"}, "shortest_distances_of_other_pairs_Å": {"Cs–Cs": 3.71, "Cs–As": 3.83}, "lowest_mixture_of_other_formulas": [{"formula": "Cs3AsO4", "space_group": "Pnma", "share_of_atoms": 0.667, "formation_energy_eV_per_atom": -1.923, "structure_is_from": "the Materials Project"}, {"formula": "CsF", "space_group": "Fm-3m", "share_of_atoms": 0.333, "formation_energy_eV_per_atom": -2.919, "structure_is_from": "the Materials Project"}], "energy_above_that_mixture_meV_per_atom": 49}, "notes_on_the_results": {"notes": ["No moments survive from a start with parallel spins.", "The band gap is direct, at Γ."], "on_the_method": {"known_error": "On compounds with a large volume per atom in our tests, it missed measured formation enthalpies by 0.06 eV per atom and volumes by 1.7% on average. Its competing phases and elements may have used any of our builds. Put on one zero, their energies agreed within 0.13 meV per atom in nine of ten, but about one magnetic run in fifty ended in another state."}}, "run_times": {"relaxation_and_ground_state": ["The learned potential PET-MAD, first guess at the structure, which DFT may not use (12 atoms): 9 s on 4 vCPUs (AMD EPYC).", "r²SCAN+rVV10 single point, 2 runs (12 atoms): 26 s (45 k-points, spin-polarised) and 40 s (144 k-points) on 4 vCPUs (Intel Xeon).", "r²SCAN+rVV10 relaxation (12 atoms, 45 k-points, 6 steps): 9 s on 16 vCPUs (Intel Xeon).", "r²SCAN+rVV10 single point with band energies (12 atoms, 45 k-points, bands at 53 k-points): 14 s on 16 vCPUs (Intel Xeon).", "r²SCAN+rVV10 single point with band energies (12 atoms, 45 k-points, bands at 10 k-points): 26 s on 4 vCPUs (Intel Xeon).", "Together these used 13 vCPU-minutes."]}}